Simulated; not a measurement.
{"formula": "Mn4CuGaC2", "space_group": "P-6m2", "property": "magnetic ground state among collinear orders", "method": {"name": "r²SCAN", "program": "dft", "known_error": "On metals of V to Ni other than oxides and halides in our tests, it told rightly whether a magnet has a net moment or is an antiferromagnet in 82 of 96, made strong magnets' net moments 14% too large on average, and gave moments to 13 of 22 that have no magnetic order. Its competing phases and elements may have used any of our builds. Put on one zero, their energies agreed within 0.13 meV per atom in nine of ten, but about one magnetic run in fifty ended in another state."}, "notes": ["The moments are spins alone, and a site's is that within a sphere whose radius is about 0.4 of its atom's shortest bond.", "A label such as Mn1 counts that element's sites, in the structure's order.", "Plain r²SCAN's moments in the antiferromagnetic metals that we tested were about right where the measured ones are large, but 1 to 2 μB too high where those are about 2 μB or less. Plain r²SCAN also gives moments, small or large, to many metals that have no magnetic order."], "caution": "Some of these results are doubtful; see the notes after them.", "structure": {"cell": {"a": 2.863, "c": 12.549}, "sites": [["Mn", "2g", 0, 0, 0.3352], ["Mn", "2h", "1/3", "2/3", 0.1621], ["Cu", "1a", 0, 0, 0], ["Ga", "1d", "1/3", "2/3", 0.5], ["C", "2i", "2/3", "1/3", 0.2491]], "relaxed_in": "r²SCAN", "starting_structure": "a calculated one from the Open Quantum Materials Database"}, "values": {"magnetic_order": "antiferromagnetic", "kind_of_order_is_decided_in_this_method": true, "net_moment_μB_per_formula_unit": 0.0, "site_moments_μB": {"Mn1": [2.39, -2.39], "Mn2": [2.6, -2.6], "Cu": [0.12, -0.12], "C": [0.28, -0.28]}, "list_of_orders": [{"order": "the ground state's order (spins opposed in none of the Mn1–Mn2 pairs at 2.74 Å, none of the Mn2–Mn2 pairs at 4.08 Å and all of the Mn1–Mn1 pairs at 4.13 Å)", "energy_meV_per_magnetic_atom": -12.2}, {"order": "spins opposed in none of the Mn1–Mn2 pairs at 2.74 Å, all of the Mn2–Mn2 pairs at 4.08 Å and all of the Mn1–Mn1 pairs at 4.13 Å", "energy_meV_per_magnetic_atom": -5.1}, {"order": "parallel spins", "energy_meV_per_magnetic_atom": 0}, {"order": "spins opposed in all of the Mn1–Mn2 pairs at 2.74 Å, none of the Mn2–Mn2 pairs at 4.08 Å and none of the Mn1–Mn1 pairs at 4.13 Å", "energy_meV_per_magnetic_atom": 121}]}, "ground_state": {"method": "r²SCAN", "program": "dft", "energy_above_hull_meV_per_atom": 58}, "notes_on_the_results": {"notes": ["By their coarse meshes of k-points, the list's energies can be several meV off.", "Spins are parallel out to 4.07 Å, and opposed in all of the Mn1–Mn1 pairs at 4.14 Å and in none of the Mn1–Mn2 pairs at 4.88 Å.", "This is the lowest state found from 24 collinear starts. The list's distances and energies, per Mn, are from rougher runs with fewer k-points, on the structure relaxed from parallel spins. With the two compared states relaxed and with the full k-points, this state lies 12.9 meV per Mn below parallel spins. The list leaves out further states, from +7.9 up."]}}